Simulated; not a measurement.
{"material": "amorphous B₆₃H₃₇ at 1.766 g/cm³", "family": "covalent amorphous films", "design": {"base": "B", "second": "H", "second_percent": 37, "third": null, "third_percent": 0, "fourth": null, "fourth_percent": 0, "packing": 90}, "nominal_atomic_percent": {"B": 63.0, "H": 37.0}, "method": "One cell of this glass, which learned potentials quenched from the melt and DFT then relaxed. One cell's values scatter about the glass's. Springs hindered gas molecules from forming while it was hot, and where there is Si they also hinder any O from bonding to C or H. The density is an input. So fast a quench leaves far more dangling bonds than a real film has, and the composition may really crystallise or unmix. VASP then calculated the cells in r²SCAN+rVV10 at one k-point, without spin. A cell counts as relaxed if no force is over 0.15 eV/Å. A learned potential proposes how the ions follow a strain or a field, and directions in which it slides are pinned. That can leave one cell's modulus a fifth too high. The moduli are Voigt's averages, an upper bound. Neighbours are counted within 0.4 Å of the sum of their covalent radii but not across four-membered rings, and their means are over the atoms other than hydrogen. The mean bond length averages each kind of bond's median, and leaves out bonds to hydrogen. The formation energy is from the elements' crystals and molecules, whose runs had their own cutoff and k-meshes, with no correction. The electrons' responses are plain r²SCAN's. The spectrum is of independent electrons on a finer mesh, with the empty bands raised by HSE06's shift. The index is at 633 nm, from ε∞ in a finite field, with that spectrum's dispersion. A defect's absorption can pull a cell's index below √ε∞.", "check_against_measurements": {"summary": "Against measurements on deposited films, at their measured densities, this method's mean error, and its root-mean-square error in a change, were: Young's modulus 15% high and 31% (9 cases, and 4 with no value); index 31% high and 76% (10 cases, and 7 with no value); dielectric constant κ 4% low and 23% (13 cases, and 1 with no value). Over amorphous materials of all sorts, they were 1% high and 2% for 50 bond lengths, and 1% high and 13% for 53 coordination numbers. The index did no better than predicting no change. No formation energy or thermal conductivity was compared.", "properties": {"Young's modulus": {"bar": "missed, with an error in a change of 31%, against a bar of 22% and 143% for predicting no change", "least_change_taken_as_resolved": "37%"}, "dielectric constant κ": {"bar": "missed, with an error in a change of 23%, against a bar of 15% and 40% for predicting no change", "least_change_taken_as_resolved": "27%"}, "mean bond length": {"bar": "missed, with an error in a change of 2.7% among films, against a bar of 2% and 22% for predicting no change", "least_change_taken_as_resolved": "4%"}, "mean coordination number": {"bar": "missed, with an error in a change of 13% (15% among films), against a bar of 10% and 69% for predicting no change", "least_change_taken_as_resolved": "17%"}}, "failed": {"refractive index": "an error in a change of 76%, against a bar of 3.5% and 18% for predicting no change"}}, "atoms_in_the_cell": {"B": 86, "H": 50}, "density_g_per_cm3": 1.766, "youngs_modulus_gpa": 124.467, "mean_coordination": 6.163, "mean_bond_length_angstrom": 1.781, "formation_energy_ev_per_atom": 0.069, "pressure_gpa": 6.899, "bulk_modulus_gpa": 81.795, "shear_modulus_gpa": 49.931, "failures": [], "structure_from_the_learned_potential": {"cubic_cell_side_angstrom": 9.731, "positions_angstrom": {"B": [[6.771, 1.629, 5.955], [7.335, 0.559, 4.568], [1.739, 7.246, 6.064], [6.302, 6.78, 0.86], [1.575, 0.973, 9.462], [3.929, 6.302, 7.859], [9.567, 3.281, 8.974], [2.593, 0.985, 1.222], [9.59, 0.52, 0.3], [9.077, 3.387, 7.332], [0.143, 7.339, 3.526], [9.122, 5.729, 3.507], [0.478, 7.995, 5.086], [3.375, 7.492, 6.402], [6.041, 2.584, 7.285], [4.567, 0.28, 5.162], [0.821, 3.273, 2.099], [4.486, 2.827, 6.596], [6.266, 5.172, 9.306], [3.581, 6.324, 9.604], [4.24, 0.897, 8.2], [5.491, 5.416, 7.553], [0.991, 5.98, 7.201], [5.149, 1.258, 6.499], [6.219, 6.883, 6.846], [2.655, 5.86, 6.725], [4.566, 7.33, 0.87], [1.307, 9.552, 1.028], [0.927, 2.899, 6.301], [6.773, 9.091, 8.629], [2.284, 2.831, 0.96], [2.6, 1.205, 8.048], [9.447, 4.362, 4.574], [2.402, 5.414, 3.721], [2.929, 6.36, 5.097], [0.812, 4.469, 3.337], [5.634, 8.595, 0.182], [5.801, 2.191, 2.666], [2.86, 4.689, 5.338], [0.556, 1.676, 3.009], [7.316, 7.975, 0.056], [6.22, 9.696, 5.851], [7.148, 5.78, 7.854], [1.276, 3.97, 5.041], [5.583, 4.648, 4.622], [5.09, 9.16, 8.245], [4.908, 3.27, 3.728], [7.628, 6.367, 9.369], [1.811, 7.196, 4.046], [9.52, 6.908, 6.314], [7.748, 2.904, 4.758], [1.033, 3.925, 0.376], [4.717, 7.782, 7.303], [6.462, 0.658, 3.062], [8.501, 5.529, 5.326], [4.517, 5.041, 8.922], [1.07, 0.421, 7.799], [8.053, 4.737, 6.877], [0.147, 1.628, 8.765], [1.569, 2.677, 9.044], [9.723, 0.392, 2.049], [7.553, 7.537, 7.929], [1.644, 0.45, 2.577], [1.746, 4.426, 6.674], [8.731, 7.13, 4.775], [0.034, 4.755, 6.313], [6.625, 3.613, 3.562], [4.017, 7.928, 8.986], [5.829, 9.322, 4.216], [2.282, 2.881, 7.466], [7.359, 2.017, 3.401], [9.172, 3.519, 0.917], [7.118, 4.409, 5.321], [4.941, 5.661, 0.734], [4.526, 2.033, 5.024], [9.133, 2.029, 1.812], [4.812, 0.933, 3.559], [2.116, 2.096, 2.494], [8.627, 2.07, 0.13], [4.235, 3.756, 5.238], [1.743, 1.42, 6.55], [1.061, 6.096, 2.863], [9.722, 1.581, 6.967], [6.248, 8.568, 7.089], [7.438, 3.145, 6.442], [5.592, 4.183, 6.406]], "H": [[6.73, 6.693, 1.967], [2.088, 9.569, 3.462], [8.108, 8.356, 0.823], [0.447, 9.169, 5.168], [8.379, 4.308, 1.266], [5.634, 2.399, 1.512], [8.765, 7.607, 7.303], [0.802, 9.009, 7.723], [2.557, 7.996, 3.607], [8.266, 5.629, 2.709], [6.676, 4.112, 9.645], [3.591, 9.39, 5.371], [3.521, 3.206, 7.389], [5.351, 5.73, 4.205], [2.474, 6.202, 0.233], [0.842, 6.13, 8.366], [8.67, 5.989, 0.044], [5.486, 9.455, 0.969], [8.96, 0.914, 6.369], [4.171, 3.638, 2.891], [9.534, 8.009, 2.645], [7.724, 7.722, 4.658], [4.016, 6.996, 5.168], [7.022, 4.307, 2.692], [3.709, 0.694, 1.007], [2.822, 2.497, 3.331], [6.322, 6.735, 5.687], [2.984, 8.507, 9.004], [4.077, 3.958, 8.929], [4.091, 7.734, 1.88], [7.324, 0.391, 8.637], [1.457, 8.408, 0.76], [5.726, 8.19, 3.877], [8.846, 9.459, 2.431], [8.023, 2.216, 2.358], [6.827, 0.098, 2.1], [2.172, 0.989, 5.54], [6.271, 2.545, 8.435], [7.476, 1.903, 9.692], [8.996, 3.084, 4.557], [3.355, 3.333, 0.884], [8.996, 9.367, 9.57], [4.619, 1.593, 9.088], [0.256, 1.711, 4.138], [8.409, 0.099, 4.661], [1.238, 6.263, 1.713], [3.929, 0.61, 2.883], [3.252, 5.215, 2.925], [1.386, 5.034, 0.287], [4.8, 4.942, 1.655]]}}, "structure_relaxed_by_dft": {"cubic_cell_side_angstrom": 9.731, "positions_angstrom": {"B": [[6.718, 1.675, 5.89], [7.419, 0.704, 4.514], [1.761, 7.211, 6.069], [6.284, 6.767, 0.921], [1.59, 0.841, 9.427], [4.003, 6.343, 7.842], [9.602, 3.188, 8.959], [2.559, 1.006, 1.211], [9.628, 0.308, 0.169], [9.121, 3.374, 7.346], [0.139, 7.369, 3.551], [9.088, 5.762, 3.52], [0.438, 7.983, 5.131], [3.346, 7.536, 6.449], [6.002, 2.514, 7.317], [4.642, 0.235, 5.072], [0.797, 3.29, 2.115], [4.448, 2.775, 6.612], [6.209, 5.135, 9.364], [3.569, 6.429, 9.608], [4.25, 0.941, 8.374], [5.472, 5.312, 7.61], [1.033, 5.992, 7.237], [5.196, 1.193, 6.405], [6.091, 6.825, 6.925], [2.657, 5.869, 6.724], [4.592, 7.386, 0.892], [1.305, 9.509, 1.029], [1.029, 2.792, 6.209], [6.808, 9.091, 8.624], [2.317, 2.883, 1.018], [2.622, 1.179, 8.071], [9.448, 4.414, 4.605], [2.373, 5.391, 3.708], [2.941, 6.332, 5.07], [0.806, 4.484, 3.336], [5.643, 8.681, 0.184], [5.798, 2.234, 2.575], [2.825, 4.654, 5.3], [0.502, 1.666, 3.006], [7.298, 7.973, 0.102], [6.256, 9.648, 5.796], [7.11, 5.724, 7.93], [1.259, 3.95, 5.038], [5.61, 4.645, 4.609], [5.135, 9.216, 8.244], [4.888, 3.258, 3.724], [7.585, 6.346, 9.44], [1.782, 7.214, 4.105], [9.462, 6.847, 6.319], [7.67, 2.765, 4.769], [1.064, 3.883, 0.331], [4.684, 7.887, 7.307], [6.538, 0.705, 2.944], [8.417, 5.526, 5.281], [4.436, 5.084, 8.959], [1.111, 0.352, 7.768], [8.054, 4.667, 6.974], [0.183, 1.527, 8.774], [1.614, 2.565, 9.093], [9.638, 0.42, 1.959], [7.433, 7.48, 8.034], [1.59, 0.45, 2.577], [1.679, 4.408, 6.664], [8.676, 7.147, 4.802], [9.723, 4.893, 6.347], [6.579, 3.621, 3.492], [4.089, 8.027, 9.017], [5.968, 9.359, 4.114], [2.307, 2.834, 7.445], [7.41, 2.138, 3.222], [9.178, 3.487, 0.863], [7.063, 4.42, 5.401], [4.901, 5.711, 0.773], [4.69, 2.008, 4.988], [9.088, 2.132, 1.899], [4.869, 0.939, 3.477], [2.089, 2.082, 2.5], [8.679, 1.919, 0.182], [4.207, 3.692, 5.219], [1.804, 1.355, 6.542], [1.022, 6.115, 2.866], [0.035, 1.558, 6.962], [6.257, 8.54, 7.074], [7.386, 3.147, 6.465], [5.542, 4.13, 6.435]], "H": [[6.728, 6.701, 2.023], [2.025, 9.573, 3.471], [8.086, 8.353, 0.881], [0.384, 9.151, 5.299], [8.347, 4.285, 1.107], [5.612, 2.443, 1.423], [8.772, 7.431, 7.285], [0.85, 8.944, 7.654], [2.533, 8.014, 3.674], [8.26, 5.651, 2.697], [6.593, 4.069, 9.715], [3.675, 9.307, 5.211], [3.545, 3.241, 7.455], [5.367, 5.714, 4.161], [2.437, 6.388, 0.182], [0.812, 6.243, 8.375], [8.642, 6.006, 0.126], [5.517, 9.574, 0.936], [8.966, 0.912, 6.389], [4.115, 3.564, 2.887], [9.563, 8.082, 2.689], [7.701, 7.8, 4.747], [4.025, 6.951, 5.107], [6.964, 4.412, 2.705], [3.677, 0.7, 1.016], [2.804, 2.416, 3.364], [6.21, 6.662, 5.764], [3.031, 8.571, 9.051], [3.904, 4.035, 8.964], [4.117, 7.822, 1.895], [7.423, 0.355, 8.578], [1.525, 8.35, 0.89], [5.96, 8.229, 3.751], [8.763, 9.484, 2.353], [8.028, 2.696, 2.292], [6.914, 0.171, 1.973], [2.232, 0.92, 5.527], [6.331, 2.499, 8.442], [7.519, 1.779, 0.025], [8.923, 3.068, 4.686], [3.345, 3.467, 1.028], [9.168, 9.12, 9.353], [4.664, 1.704, 9.188], [0.213, 1.691, 4.144], [8.507, 0.265, 4.58], [1.207, 6.251, 1.709], [3.973, 0.575, 2.836], [3.21, 5.199, 2.894], [1.415, 4.982, 0.136], [4.733, 5.022, 1.719]]}}, "run_times": ["melt and quenches on learned NEPs in LAMMPS, and an anneal on PET-MAD-S 1.6, 6 runs (134 to 136 atoms): 7,493 to 7,758 s each on 4 vCPUs (AMD EPYC).", "r²SCAN+rVV10 relaxation in VASP, 5 runs (134 to 136 atoms): 579 to 1,141 s each on 16 vCPUs (AMD EPYC, Intel Xeon).", "r²SCAN response to a field in VASP, 3 runs (134 to 136 atoms): 540 to 1,240 s each on 16 vCPUs (AMD EPYC).", "r²SCAN+rVV10 force constants in VASP, 3 runs (134 to 136 atoms): 637 to 758 s each on 16 vCPUs (AMD EPYC, Intel Xeon).", "r²SCAN+rVV10 elastic constants in VASP, 5 runs (134 to 136 atoms): 800 to 1,317 s each on 16 vCPUs (AMD EPYC, Intel Xeon).", "HSE06 levels in VASP, 3 runs (134 to 136 atoms): 43 to 61 s each on 16 vCPUs (AMD EPYC).", "r²SCAN optical spectrum in VASP, 3 runs (134 to 136 atoms): 177 to 408 s each on 16 vCPUs (AMD EPYC)."]}